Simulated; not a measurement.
{"material": "amorphous Nb₀.₈La₀.₂O₂.₃ on GaN", "family": "amorphous insulators on GaN and silicon carbide", "design": {"channel": "GaN", "host": "Nb", "guest": "La", "share": 0.2, "nitrogen": 0}, "what": "one periodic stack of amorphous Nb₀.₈La₀.₂O₂.₃ and GaN(0001), with two interfaces", "formula": "Ga120La6Nb24H18N120O78", "method": "Quenched from the melt with the learned potential PET-MAD, and partly relaxed in r²SCAN with the channel's inner planes held. The barriers use this stack's line-up, HSE06 edges for the channel, and dielectric-dependent PBE0 edges for the vibrating glass. The channel is two mirrored halves, whose backs are capped with hydrogen and face each other across a gap.", "check_against_measurements": {"summary": "Barriers for holes were compared with 18 photoemission values from three groups, mostly of simple oxides on GaN. A change of insulator within one group's values was 0.63 eV off, against 1.03 eV for predicting no change, but among the metal oxides alone it was hardly better than predicting no change. Barriers for electrons failed the same check (1.6 eV off, no better than no change), and oxynitrides, the interface's own dipole and the other properties are unchecked.", "properties": {"barrier for holes": {"bar": "missed, with an error in a change of 0.63 eV, where 0.5 was allowed and predicting no change gives 1.03", "least_change_taken_as_resolved": "0.65 eV"}}, "failed": {"barrier for electrons": "an error in a change of 1.63 eV, against a bar of 0.50 and 1.60 for predicting no change"}}, "known_limit": "Against 12 measured cases on GaN and SiC, ten of this method's conduction edges were within about 0.8 eV, as often high as low. MgO's was about 3 eV too low, and that of an oxide of Al and Ti 1.5 eV too high. So a change in the barrier for electrons between insulators was no better than predicting none.", "caveats": ["By our own rule, a cell is partly crystallised if its cations' strongest Bragg peak is over half a perfect crystal's. Glassy ones have 0.15 to 0.4 of it, and some lie between.", "The hybrid's gaps of these glasses can miss those of real films by about 2 eV either way. Silica's is 9.9 eV against a measured 8.9 (Afanas'ev and Stesmans, 2000), and MgO's barriers on GaN are 2.3 eV for holes and 0.1 for electrons, against a measured 1.2 and 2.8 (Supardan and colleagues, 2019)."], "quench_ps": 13.8, "partly_crystallised": false, "strongest_bragg_peak_of_the_cations": 0.215, "barriers_ev": {"electrons": 1.299, "holes": 0.808}, "r2scan_gap_at_one_k_point_ev": 2.4, "largest_force_left_ev_angstrom": 0.107, "structure_from_learned_potential": {"lattice_angstrom": [[9.567, 5.524, 0.0], [-9.567, 5.524, 0.0], [0.0, 0.0, 47.722]], "sites_fractional": [["Ga", 0.0031, 0.5073, 0.589], ["Ga", 0.1731, 0.8353, 0.5895], ["Ga", 0.0019, 0.0057, 0.5898], ["Ga", 0.1729, 0.3353, 0.5898], ["Ga", 0.3374, 0.6717, 0.5878], ["Ga", 0.3319, 0.1668, 0.5861], ["Ga", 0.4987, 0.5006, 0.5873], ["Ga", 0.6689, 0.8351, 0.5884], ["Ga", 0.5022, 0.0016, 0.5865], ["Ga", 0.6677, 0.3342, 0.5892], ["Ga", 0.8371, 0.6668, 0.5861], ["Ga", 0.8367, 0.1676, 0.5815], ["N", 0.1698, 0.6688, 0.5742], ["N", 0.3345, 0.0011, 0.5738], ["N", 0.1672, 0.1696, 0.5742], ["N", 0.3349, 0.5037, 0.5746], ["N", 0.5061, 0.837, 0.574], ["N", 0.5017, 0.3355, 0.5747], ["N", 0.6681, 0.6677, 0.5746], ["N", 0.8327, 0.9992, 0.5738], ["N", 0.6702, 0.1697, 0.5741], ["N", 0.8329, 0.4976, 0.5744], ["N", 0.0049, 0.8377, 0.5761], ["N", 0.0048, 0.3377, 0.5766], ["Ga", 0.1674, 0.6676, 0.5337], ["Ga", 0.3326, 0.9994, 0.5333], ["Ga", 0.1664, 0.1671, 0.5336], ["Ga", 0.3336, 0.5007, 0.5337], ["Ga", 0.501, 0.8335, 0.5334], ["Ga", 0.5005, 0.3339, 0.5336], ["Ga", 0.6665, 0.6666, 0.5335], ["Ga", 0.8331, 0.998, 0.5328], ["Ga", 0.6657, 0.1671, 0.5328], ["Ga", 0.8331, 0.4991, 0.5336], ["Ga", 0.0018, 0.8347, 0.5343], ["Ga", 0.0029, 0.3361, 0.5336], ["N", 0.0, 0.5, 0.5201], ["N", 0.1667, 0.8333, 0.5201], ["N", 0.0, 0.0, 0.5201], ["N", 0.1667, 0.3333, 0.5201], ["N", 0.3333, 0.6667, 0.5201], ["N", 0.3333, 0.1667, 0.5201], ["N", 0.5, 0.5, 0.5201], ["N", 0.6667, 0.8333, 0.5201], ["N", 0.5, 0.0, 0.5201], ["N", 0.6667, 0.3333, 0.5201], ["N", 0.8333, 0.6667, 0.5201], ["N", 0.8333, 0.1667, 0.5201], ["Ga", 0.0, 0.5, 0.4791], ["Ga", 0.1667, 0.8333, 0.4791], ["Ga", 0.0, 0.0, 0.4791], ["Ga", 0.1667, 0.3333, 0.4791], ["Ga", 0.3333, 0.6667, 0.4791], ["Ga", 0.3333, 0.1667, 0.4791], ["Ga", 0.5, 0.5, 0.4791], ["Ga", 0.6667, 0.8333, 0.4791], ["Ga", 0.5, 0.0, 0.4791], ["Ga", 0.6667, 0.3333, 0.4791], ["Ga", 0.8333, 0.6667, 0.4791], ["Ga", 0.8333, 0.1667, 0.4791], ["N", 0.1667, 0.6667, 0.4657], ["N", 0.3333, 1.0, 0.4657], ["N", 0.1667, 0.1667, 0.4657], ["N", 0.3333, 0.5, 0.4657], ["N", 0.5, 0.8333, 0.4657], ["N", 0.5, 0.3333, 0.4657], ["N", 0.6667, 0.6667, 0.4657], ["N", 0.8333, 1.0, 0.4657], ["N", 0.6667, 0.1667, 0.4657], ["N", 0.8333, 0.5, 0.4657], ["N", 0.0, 0.8333, 0.4657], ["N", 1.0, 0.3333, 0.4657], ["Ga", 0.1667, 0.6667, 0.4247], ["Ga", 0.3333, 1.0, 0.4247], ["Ga", 0.1667, 0.1667, 0.4247], ["Ga", 0.3333, 0.5, 0.4247], ["Ga", 0.5, 0.8333, 0.4247], ["Ga", 0.5, 0.3333, 0.4247], ["Ga", 0.6667, 0.6667, 0.4247], ["Ga", 0.8333, 1.0, 0.4247], ["Ga", 0.6667, 0.1667, 0.4247], ["Ga", 0.8333, 0.5, 0.4247], ["Ga", 0.0, 0.8333, 0.4247], ["Ga", 1.0, 0.3333, 0.4247], ["N", 0.0, 0.5, 0.4113], ["N", 0.1667, 0.8333, 0.4113], ["N", 0.0, 0.0, 0.4113], ["N", 0.1667, 0.3333, 0.4113], ["N", 0.3333, 0.6667, 0.4113], ["N", 0.3333, 0.1667, 0.4113], ["N", 0.5, 0.5, 0.4113], ["N", 0.6667, 0.8333, 0.4113], ["N", 0.5, 0.0, 0.4113], ["N", 0.6667, 0.3333, 0.4113], ["N", 0.8333, 0.6667, 0.4113], ["N", 0.8333, 0.1667, 0.4113], ["Ga", 0.0, 0.5, 0.3702], ["Ga", 0.1667, 0.8333, 0.3702], ["Ga", 0.0, 0.0, 0.3702], ["Ga", 0.1667, 0.3333, 0.3702], ["Ga", 0.3333, 0.6667, 0.3702], ["Ga", 0.3333, 0.1667, 0.3702], ["Ga", 0.5, 0.5, 0.3702], ["Ga", 0.6667, 0.8333, 0.3702], ["Ga", 0.5, 0.0, 0.3702], ["Ga", 0.6667, 0.3333, 0.3702], ["Ga", 0.8333, 0.6667, 0.3702], ["Ga", 0.8333, 0.1667, 0.3702], ["N", 0.1667, 0.6667, 0.3568], ["N", 0.3333, 1.0, 0.3568], ["N", 0.1667, 0.1667, 0.3568], ["N", 0.3333, 0.5, 0.3568], ["N", 0.5, 0.8333, 0.3568], ["N", 0.5, 0.3333, 0.3568], ["N", 0.6667, 0.6667, 0.3568], ["N", 0.8333, 1.0, 0.3568], ["N", 0.6667, 0.1667, 0.3568], ["N", 0.8333, 0.5, 0.3568], ["N", 0.0, 0.8333, 0.3568], ["N", 1.0, 0.3333, 0.3568], ["H", 0.3333, 1.0, 0.3355], ["H", 0.1667, 0.1667, 0.3355], ["H", 0.3333, 0.5, 0.3355], ["H", 0.5, 0.8333, 0.3355], ["H", 0.6667, 0.6667, 0.3355], ["H", 0.6667, 0.1667, 0.3355], ["H", 0.8333, 0.5, 0.3355], ["H", 0.0, 0.8333, 0.3355], ["H", 1.0, 0.3333, 0.3355], ["Ga", 0.0013, 0.504, 0.0], ["Ga", 0.1688, 0.8412, 0.995], ["Ga", 0.9953, 0.0005, 0.0], ["Ga", 0.1644, 0.34, 0.0023], ["Ga", 0.3337, 0.6698, 0.9994], ["Ga", 0.3301, 0.1721, 0.0025], ["Ga", 0.4991, 0.5037, 0.0011], ["Ga", 0.6636, 0.8327, 0.0004], ["Ga", 0.5034, 0.0004, 0.0003], ["Ga", 0.6648, 0.333, 0.0013], ["Ga", 0.8288, 0.6633, 0.0001], ["Ga", 0.8313, 0.1684, 0.002], ["N", 0.1688, 0.6762, 0.0117], ["N", 0.3327, 0.0029, 0.0117], ["N", 0.1609, 0.169, 0.0143], ["N", 0.3325, 0.5034, 0.014], ["N", 0.4981, 0.8324, 0.014], ["N", 0.4985, 0.337, 0.0142], ["N", 0.666, 0.6691, 0.0141], ["N", 0.8302, 0.9985, 0.0138], ["N", 0.6651, 0.1684, 0.0147], ["N", 0.8338, 0.499, 0.0137], ["N", 0.0001, 0.8335, 0.0109], ["N", 0.9975, 0.3365, 0.0142], ["Ga", 0.1676, 0.669, 0.0534], ["Ga", 0.3328, 0.9991, 0.0537], ["Ga", 0.1655, 0.1668, 0.055], ["Ga", 0.3337, 0.501, 0.0548], ["Ga", 0.4998, 0.8329, 0.0545], ["Ga", 0.5002, 0.3342, 0.0549], ["Ga", 0.6669, 0.6674, 0.0547], ["Ga", 0.8328, 0.9992, 0.0546], ["Ga", 0.6662, 0.1668, 0.055], ["Ga", 0.8337, 0.4997, 0.0545], ["Ga", 0.0009, 0.8332, 0.0533], ["Ga", 0.9995, 0.334, 0.0549], ["N", 0.0, 0.5, 0.0678], ["N", 0.1667, 0.8333, 0.0678], ["N", 0.0, 0.0, 0.0678], ["N", 0.1667, 0.3333, 0.0678], ["N", 0.3333, 0.6667, 0.0678], ["N", 0.3333, 0.1667, 0.0678], ["N", 0.5, 0.5, 0.0678], ["N", 0.6667, 0.8333, 0.0678], ["N", 0.5, 0.0, 0.0678], ["N", 0.6667, 0.3333, 0.0678], ["N", 0.8333, 0.6667, 0.0678], ["N", 0.8333, 0.1667, 0.0678], ["Ga", 0.0, 0.5, 0.1088], ["Ga", 0.1667, 0.8333, 0.1088], ["Ga", 0.0, 0.0, 0.1088], ["Ga", 0.1667, 0.3333, 0.1088], ["Ga", 0.3333, 0.6667, 0.1088], ["Ga", 0.3333, 0.1667, 0.1088], ["Ga", 0.5, 0.5, 0.1088], ["Ga", 0.6667, 0.8333, 0.1088], ["Ga", 0.5, 0.0, 0.1088], ["Ga", 0.6667, 0.3333, 0.1088], ["Ga", 0.8333, 0.6667, 0.1088], ["Ga", 0.8333, 0.1667, 0.1088], ["N", 0.1667, 0.6667, 0.1223], ["N", 0.3333, 1.0, 0.1223], ["N", 0.1667, 0.1667, 0.1223], ["N", 0.3333, 0.5, 0.1223], ["N", 0.5, 0.8333, 0.1223], ["N", 0.5, 0.3333, 0.1223], ["N", 0.6667, 0.6667, 0.1223], ["N", 0.8333, 1.0, 0.1223], ["N", 0.6667, 0.1667, 0.1223], ["N", 0.8333, 0.5, 0.1223], ["N", 0.0, 0.8333, 0.1223], ["N", 1.0, 0.3333, 0.1223], ["Ga", 0.1667, 0.6667, 0.1633], ["Ga", 0.3333, 1.0, 0.1633], ["Ga", 0.1667, 0.1667, 0.1633], ["Ga", 0.3333, 0.5, 0.1633], ["Ga", 0.5, 0.8333, 0.1633], ["Ga", 0.5, 0.3333, 0.1633], ["Ga", 0.6667, 0.6667, 0.1633], ["Ga", 0.8333, 1.0, 0.1633], ["Ga", 0.6667, 0.1667, 0.1633], ["Ga", 0.8333, 0.5, 0.1633], ["Ga", 0.0, 0.8333, 0.1633], ["Ga", 1.0, 0.3333, 0.1633], ["N", 0.0, 0.5, 0.1767], ["N", 0.1667, 0.8333, 0.1767], ["N", 0.0, 0.0, 0.1767], ["N", 0.1667, 0.3333, 0.1767], ["N", 0.3333, 0.6667, 0.1767], ["N", 0.3333, 0.1667, 0.1767], ["N", 0.5, 0.5, 0.1767], ["N", 0.6667, 0.8333, 0.1767], ["N", 0.5, 0.0, 0.1767], ["N", 0.6667, 0.3333, 0.1767], ["N", 0.8333, 0.6667, 0.1767], ["N", 0.8333, 0.1667, 0.1767], ["Ga", 0.0, 0.5, 0.2177], ["Ga", 0.1667, 0.8333, 0.2177], ["Ga", 0.0, 0.0, 0.2177], ["Ga", 0.1667, 0.3333, 0.2177], ["Ga", 0.3333, 0.6667, 0.2177], ["Ga", 0.3333, 0.1667, 0.2177], ["Ga", 0.5, 0.5, 0.2177], ["Ga", 0.6667, 0.8333, 0.2177], ["Ga", 0.5, 0.0, 0.2177], ["Ga", 0.6667, 0.3333, 0.2177], ["Ga", 0.8333, 0.6667, 0.2177], ["Ga", 0.8333, 0.1667, 0.2177], ["N", 0.1667, 0.6667, 0.2311], ["N", 0.3333, 1.0, 0.2311], ["N", 0.1667, 0.1667, 0.2311], ["N", 0.3333, 0.5, 0.2311], ["N", 0.5, 0.8333, 0.2311], ["N", 0.5, 0.3333, 0.2311], ["N", 0.6667, 0.6667, 0.2311], ["N", 0.8333, 1.0, 0.2311], ["N", 0.6667, 0.1667, 0.2311], ["N", 0.8333, 0.5, 0.2311], ["N", 0.0, 0.8333, 0.2311], ["N", 1.0, 0.3333, 0.2311], ["H", 0.3333, 1.0, 0.2525], ["H", 0.1667, 0.1667, 0.2525], ["H", 0.3333, 0.5, 0.2525], ["H", 0.5, 0.8333, 0.2525], ["H", 0.6667, 0.6667, 0.2525], ["H", 0.6667, 0.1667, 0.2525], ["H", 0.8333, 0.5, 0.2525], ["H", 0.0, 0.8333, 0.2525], ["H", 1.0, 0.3333, 0.2525], ["O", 0.6606, 0.8582, 0.7556], ["O", 0.1412, 0.5545, 0.815], ["Nb", 0.3717, 0.8527, 0.6491], ["O", 0.0367, 0.5153, 0.9621], ["Nb", 0.3398, 0.6762, 0.7051], ["O", 0.8172, 0.8144, 0.8749], ["O", 0.771, 0.4844, 0.9107], ["O", 0.4939, 0.0106, 0.6247], ["O", 0.6883, 0.8207, 0.6278], ["O", 0.8979, 0.3978, 0.8493], ["O", 0.9527, 0.66, 0.8673], ["Nb", 0.727, 0.2786, 0.7564], ["O", 0.3395, 0.5292, 0.6796], ["O", 0.3811, 0.7924, 0.8558], ["Nb", 0.1532, 0.1889, 0.9462], ["O", 0.6325, 0.0416, 0.8612], ["O", 0.2017, 0.705, 0.6743], ["O", 0.1658, 0.5446, 0.7267], ["O", 0.5505, 0.1105, 0.7492], ["Nb", 0.9939, 0.9543, 0.8617], ["O", 0.1941, 0.2067, 0.9097], ["O", 0.9632, 0.9925, 0.7633], ["Nb", 0.1259, 0.522, 0.7649], ["O", 0.4072, 0.6513, 0.815], ["O", 0.1959, 0.8275, 0.628], ["O", 0.215, 0.3634, 0.6271], ["Nb", 0.3179, 0.3771, 0.6594], ["O", 0.3379, 0.5375, 0.9148], ["O", 0.8599, 0.0132, 0.708], ["Nb", 0.1502, 0.5167, 0.9333], ["O", 0.5077, 0.5137, 0.6275], ["La", 0.0044, 0.8212, 0.7812], ["Nb", 0.9961, 0.5737, 0.8352], ["Nb", 0.3796, 0.9388, 0.758], ["O", 0.9429, 0.745, 0.9195], ["O", 0.527, 0.9995, 0.9628], ["Nb", 0.2926, 0.457, 0.8161], ["O", 0.8275, 0.1773, 0.7567], ["Nb", 0.3125, 0.7641, 0.817], ["O", 0.5453, 0.8262, 0.9121], ["Nb", 0.6497, 0.4704, 0.9396], ["O", 0.3432, 0.6512, 0.9605], ["Nb", 0.591, 0.6525, 0.7569], ["O", 0.6279, 0.318, 0.9631], ["O", 0.8416, 0.0418, 0.9146], ["La", 0.9996, 0.0157, 0.6695], ["O", 0.9392, 0.4467, 0.766], ["O", 0.6416, 0.2976, 0.627], ["O", 0.0057, 0.5443, 0.626], ["O", 0.0127, 0.8191, 0.6657], ["Nb", 0.4754, 0.1918, 0.6481], ["La", 0.3775, 0.392, 0.8809], ["O", 0.4362, 0.9242, 0.7967], ["O", 0.3501, 0.8381, 0.7251], ["Nb", 0.494, 0.9183, 0.8833], ["O", 0.1897, 0.879, 0.9542], ["O", 0.4001, 0.3768, 0.8291], ["O", 0.719, 0.6647, 0.68], ["O", 0.4655, 0.8131, 0.6778], ["O", 0.0086, 0.0245, 0.9611], ["O", 0.924, 0.7038, 0.7313], ["Nb", 0.0363, 0.6714, 0.6557], ["O", 0.6239, 0.6172, 0.9145], ["O", 0.6381, 0.1021, 0.9133], ["O", 0.0371, 0.3683, 0.9128], ["O", 0.1899, 0.2328, 0.6794], ["O", 0.8882, 0.5427, 0.6795], ["Nb", 0.4984, 0.6602, 0.9366], ["O", 0.7804, 0.6059, 0.9642], ["O", 0.1613, 0.7826, 0.8278], ["O", 0.6699, 0.3217, 0.788], ["O", 0.2279, 0.7205, 0.774], ["La", 0.4472, 0.1167, 0.9355], ["O", 0.6277, 0.5603, 0.729], ["O", 0.1634, 0.3503, 0.9624], ["O", 0.3554, 0.9477, 0.9], ["La", 0.6336, 0.4861, 0.8103], ["O", 0.1264, 0.9487, 0.8876], ["Nb", 0.7052, 0.0136, 0.9389], ["O", 0.1817, 0.399, 0.7811], ["O", 0.9849, 0.0452, 0.6252], ["O", 0.2205, 0.4246, 0.8515], ["O", 0.4892, 0.3328, 0.9171], ["O", 0.3289, 0.1641, 0.625], ["Nb", 0.8311, 0.0134, 0.7453], ["O", 0.7392, 0.3939, 0.7261], ["O", 0.4715, 0.5118, 0.7805], ["O", 0.4448, 0.6566, 0.7316], ["Nb", 0.7926, 0.5757, 0.7099], ["O", 0.2416, 0.9753, 0.7622], ["O", 0.8883, 0.5936, 0.8093], ["Nb", 0.7891, 0.6319, 0.8853], ["O", 0.5059, 0.5212, 0.9619], ["O", 0.9933, 0.1173, 0.8607], ["La", 0.8624, 0.21, 0.8794], ["O", 0.407, 0.034, 0.6707], ["O", 0.0058, 0.9152, 0.8256], ["Nb", 0.1257, 0.8208, 0.9164], ["O", 0.8215, 0.1503, 0.9641], ["O", 0.7445, 0.6907, 0.7804], ["O", 0.4705, 0.3349, 0.669], ["O", 0.8201, 0.6496, 0.6252], ["O", 0.6461, 0.8263, 0.9608], ["O", 0.6461, 0.5213, 0.8612], ["Nb", 0.677, 0.6606, 0.6427], ["O", 0.3055, 0.1869, 0.9638], ["O", 0.3714, 0.7197, 0.6249], ["O", 0.155, 0.6654, 0.9118]]}, "structure_after_r2scan": {"lattice_angstrom": [[9.567, 5.524, 0.0], [-9.567, 5.524, 0.0], [0.0, 0.0, 47.722]], "sites_fractional": [["Ga", 0.0012, 0.5031, 0.5887], ["Ga", 0.1708, 0.8311, 0.5899], ["Ga", 0.9999, 0.0026, 0.5899], ["Ga", 0.1705, 0.3313, 0.5894], ["Ga", 0.3353, 0.6681, 0.5879], ["Ga", 0.3302, 0.1626, 0.5863], ["Ga", 0.4958, 0.4959, 0.5874], ["Ga", 0.6675, 0.8305, 0.5889], ["Ga", 0.4999, 0.997, 0.5874], ["Ga", 0.6653, 0.3297, 0.5894], ["Ga", 0.8345, 0.6622, 0.5863], ["Ga", 0.8352, 0.1634, 0.5824], ["N", 0.168, 0.6658, 0.5741], ["N", 0.333, 0.9971, 0.574], ["N", 0.1658, 0.1657, 0.5741], ["N", 0.3331, 0.5004, 0.5745], ["N", 0.5051, 0.8336, 0.5743], ["N", 0.4998, 0.3314, 0.5747], ["N", 0.6659, 0.6636, 0.5746], ["N", 0.8304, 0.9951, 0.5738], ["N", 0.6682, 0.1652, 0.5745], ["N", 0.8307, 0.4935, 0.5743], ["N", 0.0026, 0.834, 0.5763], ["N", 0.0028, 0.3337, 0.5761], ["Ga", 0.1673, 0.6674, 0.5338], ["Ga", 0.3325, 0.9989, 0.5336], ["Ga", 0.1663, 0.1666, 0.5337], ["Ga", 0.3334, 0.5005, 0.5338], ["Ga", 0.501, 0.8334, 0.5337], ["Ga", 0.5002, 0.3334, 0.5338], ["Ga", 0.6662, 0.6663, 0.5337], ["Ga", 0.8327, 0.9976, 0.533], ["Ga", 0.6655, 0.1666, 0.5332], ["Ga", 0.8327, 0.4986, 0.5337], ["Ga", 0.0015, 0.8343, 0.5346], ["Ga", 0.0023, 0.3353, 0.5337], ["N", 0.0, 0.5, 0.5201], ["N", 0.1667, 0.8333, 0.5201], ["N", 0.0, 0.0, 0.5201], ["N", 0.1667, 0.3333, 0.5201], ["N", 0.3333, 0.6667, 0.5201], ["N", 0.3333, 0.1667, 0.5201], ["N", 0.5, 0.5, 0.5201], ["N", 0.6667, 0.8333, 0.5201], ["N", 0.5, 0.0, 0.5201], ["N", 0.6667, 0.3333, 0.5201], ["N", 0.8333, 0.6667, 0.5201], ["N", 0.8333, 0.1667, 0.5201], ["Ga", 0.0, 0.5, 0.4791], ["Ga", 0.1667, 0.8333, 0.4791], ["Ga", 0.0, 0.0, 0.4791], ["Ga", 0.1667, 0.3333, 0.4791], ["Ga", 0.3333, 0.6667, 0.4791], ["Ga", 0.3333, 0.1667, 0.4791], ["Ga", 0.5, 0.5, 0.4791], ["Ga", 0.6667, 0.8333, 0.4791], ["Ga", 0.5, 0.0, 0.4791], ["Ga", 0.6667, 0.3333, 0.4791], ["Ga", 0.8333, 0.6667, 0.4791], ["Ga", 0.8333, 0.1667, 0.4791], ["N", 0.1667, 0.6667, 0.4657], ["N", 0.3333, 1.0, 0.4657], ["N", 0.1667, 0.1667, 0.4657], ["N", 0.3333, 0.5, 0.4657], ["N", 0.5, 0.8333, 0.4657], ["N", 0.5, 0.3333, 0.4657], ["N", 0.6667, 0.6667, 0.4657], ["N", 0.8333, 1.0, 0.4657], ["N", 0.6667, 0.1667, 0.4657], ["N", 0.8333, 0.5, 0.4657], ["N", 0.0, 0.8333, 0.4657], ["N", 1.0, 0.3333, 0.4657], ["Ga", 0.1667, 0.6667, 0.4247], ["Ga", 0.3333, 1.0, 0.4247], ["Ga", 0.1667, 0.1667, 0.4247], ["Ga", 0.3333, 0.5, 0.4247], ["Ga", 0.5, 0.8333, 0.4247], ["Ga", 0.5, 0.3333, 0.4247], ["Ga", 0.6667, 0.6667, 0.4247], ["Ga", 0.8333, 1.0, 0.4247], ["Ga", 0.6667, 0.1667, 0.4247], ["Ga", 0.8333, 0.5, 0.4247], ["Ga", 0.0, 0.8333, 0.4247], ["Ga", 1.0, 0.3333, 0.4247], ["N", 0.0, 0.5, 0.4113], ["N", 0.1667, 0.8333, 0.4113], ["N", 0.0, 0.0, 0.4113], ["N", 0.1667, 0.3333, 0.4113], ["N", 0.3333, 0.6667, 0.4113], ["N", 0.3333, 0.1667, 0.4113], ["N", 0.5, 0.5, 0.4113], ["N", 0.6667, 0.8333, 0.4113], ["N", 0.5, 0.0, 0.4113], ["N", 0.6667, 0.3333, 0.4113], ["N", 0.8333, 0.6667, 0.4113], ["N", 0.8333, 0.1667, 0.4113], ["Ga", 0.0, 0.5, 0.3702], ["Ga", 0.1667, 0.8333, 0.3702], ["Ga", 0.0, 0.0, 0.3702], ["Ga", 0.1667, 0.3333, 0.3702], ["Ga", 0.3333, 0.6667, 0.3702], ["Ga", 0.3333, 0.1667, 0.3702], ["Ga", 0.5, 0.5, 0.3702], ["Ga", 0.6667, 0.8333, 0.3702], ["Ga", 0.5, 0.0, 0.3702], ["Ga", 0.6667, 0.3333, 0.3702], ["Ga", 0.8333, 0.6667, 0.3702], ["Ga", 0.8333, 0.1667, 0.3702], ["N", 0.1667, 0.6667, 0.3568], ["N", 0.3333, 1.0, 0.3568], ["N", 0.1667, 0.1667, 0.3568], ["N", 0.3333, 0.5, 0.3568], ["N", 0.5, 0.8333, 0.3568], ["N", 0.5, 0.3333, 0.3568], ["N", 0.6667, 0.6667, 0.3568], ["N", 0.8333, 1.0, 0.3568], ["N", 0.6667, 0.1667, 0.3568], ["N", 0.8333, 0.5, 0.3568], ["N", 0.0, 0.8333, 0.3568], ["N", 1.0, 0.3333, 0.3568], ["H", 0.3333, 1.0, 0.3355], ["H", 0.1667, 0.1667, 0.3355], ["H", 0.3333, 0.5, 0.3355], ["H", 0.5, 0.8333, 0.3355], ["H", 0.6667, 0.6667, 0.3355], ["H", 0.6667, 0.1667, 0.3355], ["H", 0.8333, 0.5, 0.3355], ["H", 0.0, 0.8333, 0.3355], ["H", 1.0, 0.3333, 0.3355], ["Ga", 0.0021, 0.503, 0.9997], ["Ga", 0.1699, 0.8407, 0.9944], ["Ga", 0.996, 0.9996, 0.0002], ["Ga", 0.1656, 0.3393, 0.0018], ["Ga", 0.3343, 0.6693, 0.9991], ["Ga", 0.3311, 0.1711, 0.0019], ["Ga", 0.4998, 0.5035, 0.0009], ["Ga", 0.6644, 0.8325, 0.0003], ["Ga", 0.5046, 0.0002, 0.9999], ["Ga", 0.6653, 0.3322, 0.001], ["Ga", 0.8294, 0.6627, 0.9997], ["Ga", 0.8323, 0.168, 0.0017], ["N", 0.1694, 0.6754, 0.0115], ["N", 0.3337, 0.0022, 0.0116], ["N", 0.1626, 0.1688, 0.0141], ["N", 0.3333, 0.5033, 0.0139], ["N", 0.4987, 0.8321, 0.0139], ["N", 0.4991, 0.3367, 0.014], ["N", 0.6669, 0.6688, 0.0141], ["N", 0.8308, 0.9982, 0.0138], ["N", 0.6662, 0.1681, 0.0145], ["N", 0.8345, 0.4983, 0.0135], ["N", 0.001, 0.8326, 0.011], ["N", 0.999, 0.336, 0.0141], ["Ga", 0.1676, 0.669, 0.0532], ["Ga", 0.3329, 0.999, 0.0534], ["Ga", 0.1657, 0.167, 0.0548], ["Ga", 0.3337, 0.501, 0.0546], ["Ga", 0.4998, 0.8329, 0.0543], ["Ga", 0.5001, 0.3341, 0.0547], ["Ga", 0.667, 0.6674, 0.0545], ["Ga", 0.8328, 0.9993, 0.0545], ["Ga", 0.6663, 0.1667, 0.0548], ["Ga", 0.8338, 0.4996, 0.0542], ["Ga", 0.001, 0.8329, 0.0532], ["Ga", 0.9997, 0.3339, 0.0547], ["N", 0.0, 0.5, 0.0678], ["N", 0.1667, 0.8333, 0.0678], ["N", 0.0, 0.0, 0.0678], ["N", 0.1667, 0.3333, 0.0678], ["N", 0.3333, 0.6667, 0.0678], ["N", 0.3333, 0.1667, 0.0678], ["N", 0.5, 0.5, 0.0678], ["N", 0.6667, 0.8333, 0.0678], ["N", 0.5, 0.0, 0.0678], ["N", 0.6667, 0.3333, 0.0678], ["N", 0.8333, 0.6667, 0.0678], ["N", 0.8333, 0.1667, 0.0678], ["Ga", 0.0, 0.5, 0.1088], ["Ga", 0.1667, 0.8333, 0.1088], ["Ga", 0.0, 0.0, 0.1088], ["Ga", 0.1667, 0.3333, 0.1088], ["Ga", 0.3333, 0.6667, 0.1088], ["Ga", 0.3333, 0.1667, 0.1088], ["Ga", 0.5, 0.5, 0.1088], ["Ga", 0.6667, 0.8333, 0.1088], ["Ga", 0.5, 0.0, 0.1088], ["Ga", 0.6667, 0.3333, 0.1088], ["Ga", 0.8333, 0.6667, 0.1088], ["Ga", 0.8333, 0.1667, 0.1088], ["N", 0.1667, 0.6667, 0.1223], ["N", 0.3333, 1.0, 0.1223], ["N", 0.1667, 0.1667, 0.1223], ["N", 0.3333, 0.5, 0.1223], ["N", 0.5, 0.8333, 0.1223], ["N", 0.5, 0.3333, 0.1223], ["N", 0.6667, 0.6667, 0.1223], ["N", 0.8333, 1.0, 0.1223], ["N", 0.6667, 0.1667, 0.1223], ["N", 0.8333, 0.5, 0.1223], ["N", 0.0, 0.8333, 0.1223], ["N", 1.0, 0.3333, 0.1223], ["Ga", 0.1667, 0.6667, 0.1633], ["Ga", 0.3333, 1.0, 0.1633], ["Ga", 0.1667, 0.1667, 0.1633], ["Ga", 0.3333, 0.5, 0.1633], ["Ga", 0.5, 0.8333, 0.1633], ["Ga", 0.5, 0.3333, 0.1633], ["Ga", 0.6667, 0.6667, 0.1633], ["Ga", 0.8333, 1.0, 0.1633], ["Ga", 0.6667, 0.1667, 0.1633], ["Ga", 0.8333, 0.5, 0.1633], ["Ga", 0.0, 0.8333, 0.1633], ["Ga", 1.0, 0.3333, 0.1633], ["N", 0.0, 0.5, 0.1767], ["N", 0.1667, 0.8333, 0.1767], ["N", 0.0, 0.0, 0.1767], ["N", 0.1667, 0.3333, 0.1767], ["N", 0.3333, 0.6667, 0.1767], ["N", 0.3333, 0.1667, 0.1767], ["N", 0.5, 0.5, 0.1767], ["N", 0.6667, 0.8333, 0.1767], ["N", 0.5, 0.0, 0.1767], ["N", 0.6667, 0.3333, 0.1767], ["N", 0.8333, 0.6667, 0.1767], ["N", 0.8333, 0.1667, 0.1767], ["Ga", 0.0, 0.5, 0.2177], ["Ga", 0.1667, 0.8333, 0.2177], ["Ga", 0.0, 0.0, 0.2177], ["Ga", 0.1667, 0.3333, 0.2177], ["Ga", 0.3333, 0.6667, 0.2177], ["Ga", 0.3333, 0.1667, 0.2177], ["Ga", 0.5, 0.5, 0.2177], ["Ga", 0.6667, 0.8333, 0.2177], ["Ga", 0.5, 0.0, 0.2177], ["Ga", 0.6667, 0.3333, 0.2177], ["Ga", 0.8333, 0.6667, 0.2177], ["Ga", 0.8333, 0.1667, 0.2177], ["N", 0.1667, 0.6667, 0.2311], ["N", 0.3333, 1.0, 0.2311], ["N", 0.1667, 0.1667, 0.2311], ["N", 0.3333, 0.5, 0.2311], ["N", 0.5, 0.8333, 0.2311], ["N", 0.5, 0.3333, 0.2311], ["N", 0.6667, 0.6667, 0.2311], ["N", 0.8333, 1.0, 0.2311], ["N", 0.6667, 0.1667, 0.2311], ["N", 0.8333, 0.5, 0.2311], ["N", 0.0, 0.8333, 0.2311], ["N", 1.0, 0.3333, 0.2311], ["H", 0.3333, 1.0, 0.2525], ["H", 0.1667, 0.1667, 0.2525], ["H", 0.3333, 0.5, 0.2525], ["H", 0.5, 0.8333, 0.2525], ["H", 0.6667, 0.6667, 0.2525], ["H", 0.6667, 0.1667, 0.2525], ["H", 0.8333, 0.5, 0.2525], ["H", 0.0, 0.8333, 0.2525], ["H", 1.0, 0.3333, 0.2525], ["O", 0.6315, 0.8207, 0.7555], ["O", 0.1288, 0.5339, 0.8142], ["Nb", 0.3588, 0.8374, 0.6503], ["O", 0.0372, 0.508, 0.962], ["Nb", 0.3166, 0.6473, 0.7055], ["O", 0.8127, 0.8119, 0.8741], ["O", 0.7672, 0.4841, 0.9105], ["O", 0.4859, 0.9987, 0.6255], ["O", 0.6842, 0.809, 0.6281], ["O", 0.9, 0.3926, 0.8529], ["O", 0.9341, 0.6555, 0.8652], ["Nb", 0.7051, 0.2489, 0.7563], ["O", 0.3162, 0.5022, 0.6793], ["O", 0.4016, 0.7831, 0.8543], ["Nb", 0.1527, 0.1818, 0.946], ["O", 0.6435, 0.0425, 0.8605], ["O", 0.1848, 0.689, 0.6745], ["O", 0.1449, 0.5227, 0.7276], ["O", 0.5288, 0.0831, 0.7488], ["Nb", 0.9952, 0.9309, 0.8596], ["O", 0.1904, 0.1918, 0.9094], ["O", 0.9348, 0.9578, 0.7594], ["Nb", 0.1048, 0.4977, 0.7661], ["O", 0.3933, 0.6217, 0.8139], ["O", 0.1864, 0.8174, 0.6282], ["O", 0.2097, 0.351, 0.6265], ["Nb", 0.3051, 0.3546, 0.6591], ["O", 0.3381, 0.5336, 0.9148], ["O", 0.8203, 0.9852, 0.7065], ["Nb", 0.1512, 0.51, 0.9332], ["O", 0.5012, 0.5011, 0.6272], ["La", 0.9831, 0.7933, 0.7783], ["Nb", 0.9897, 0.5623, 0.8361], ["Nb", 0.3578, 0.9129, 0.7581], ["O", 0.9446, 0.7427, 0.9187], ["O", 0.5288, 0.9983, 0.9625], ["Nb", 0.2744, 0.4272, 0.8157], ["O", 0.7991, 0.1422, 0.7579], ["Nb", 0.3052, 0.7386, 0.8176], ["O", 0.5493, 0.8226, 0.9118], ["Nb", 0.6488, 0.4683, 0.9399], ["O", 0.3432, 0.6504, 0.9603], ["Nb", 0.5652, 0.6152, 0.7566], ["O", 0.6279, 0.3152, 0.9629], ["O", 0.8482, 0.0369, 0.9152], ["La", 0.9708, 0.9967, 0.6696], ["O", 0.9178, 0.4152, 0.7657], ["O", 0.6333, 0.2859, 0.6268], ["O", 0.9997, 0.5327, 0.6258], ["O", 0.9955, 0.8053, 0.6645], ["Nb", 0.4684, 0.1753, 0.6481], ["La", 0.3688, 0.3805, 0.8809], ["O", 0.4186, 0.8993, 0.7965], ["O", 0.33, 0.8084, 0.7258], ["Nb", 0.5035, 0.915, 0.8818], ["O", 0.1918, 0.8742, 0.9538], ["O", 0.3846, 0.3525, 0.8299], ["O", 0.7022, 0.6417, 0.6801], ["O", 0.4464, 0.7889, 0.6785], ["O", 0.0077, 0.0201, 0.9615], ["O", 0.9022, 0.6663, 0.7311], ["Nb", 0.0213, 0.6579, 0.6552], ["O", 0.6256, 0.6184, 0.915], ["O", 0.6433, 0.0979, 0.9129], ["O", 0.0418, 0.359, 0.9128], ["O", 0.1729, 0.2067, 0.6777], ["O", 0.8717, 0.5251, 0.678], ["Nb", 0.499, 0.6603, 0.9366], ["O", 0.7825, 0.606, 0.9639], ["O", 0.1645, 0.7562, 0.8349], ["O", 0.6495, 0.2966, 0.7876], ["O", 0.2047, 0.6993, 0.7749], ["La", 0.4511, 0.1124, 0.9339], ["O", 0.6073, 0.5277, 0.7284], ["O", 0.1679, 0.3466, 0.9621], ["O", 0.3641, 0.9426, 0.8982], ["La", 0.62, 0.4631, 0.8111], ["O", 0.1323, 0.9356, 0.8855], ["Nb", 0.7097, 0.0125, 0.9386], ["O", 0.1609, 0.3727, 0.7811], ["O", 0.977, 0.0419, 0.625], ["O", 0.2016, 0.4009, 0.8511], ["O", 0.4884, 0.3307, 0.9173], ["O", 0.324, 0.1529, 0.625], ["Nb", 0.797, 0.9791, 0.7443], ["O", 0.721, 0.3598, 0.7247], ["O", 0.448, 0.4733, 0.78], ["O", 0.4204, 0.6198, 0.731], ["Nb", 0.7706, 0.5413, 0.7094], ["O", 0.2216, 0.9524, 0.7612], ["O", 0.8807, 0.5725, 0.809], ["Nb", 0.7755, 0.6272, 0.885], ["O", 0.5061, 0.5191, 0.9619], ["O", 0.0055, 0.099, 0.858], ["La", 0.8794, 0.1975, 0.8776], ["O", 0.3978, 0.017, 0.6711], ["O", 0.0035, 0.8885, 0.8233], ["Nb", 0.1257, 0.8133, 0.9157], ["O", 0.8243, 0.15, 0.9639], ["O", 0.721, 0.6577, 0.7801], ["O", 0.4607, 0.3169, 0.669], ["O", 0.8122, 0.6347, 0.625], ["O", 0.6468, 0.8245, 0.961], ["O", 0.6296, 0.5135, 0.8616], ["Nb", 0.6692, 0.646, 0.6429], ["O", 0.3054, 0.1791, 0.9632], ["O", 0.3637, 0.7099, 0.625], ["O", 0.1525, 0.6557, 0.9113]]}, "definitions": "The barrier for holes is the channel's valence edge less the insulator's, and that for electrons is the insulator's conduction edge less the channel's. By our own rule, the glass's valence edge passes over one filled level for every 20 anions, which in oxides usually puts it 0.2 to 0.7 eV under the highest, and with nitrogen can put it further. Its conduction edge passes over up to as many empty levels that are spread over fewer than ten atoms.", "run_times": ["r²SCAN and HSE06 on the channel's crystal (4 atoms): 11 s on 16 vCPUs (Intel Xeon).", "melt, quench and vibrations of the glass with PET-MAD, 6 runs (99 atoms): 1,762 to 2,413 s each on 4 vCPUs (AMD EPYC).", "r²SCAN relaxation of the glass in the DFT code, 6 runs (99 atoms): 190 to 1,430 s each on 16 vCPUs (Intel Xeon).", "levels of the glass in the DFT code, once with HSE06 and twice with dielectric-dependent PBE0, 6 runs (99 atoms): 485 to 938 s each on 16 vCPUs (Intel Xeon).", "melt and quench of the insulator on the channel with PET-MAD, 10 runs (276 atoms): 1,165 to 1,788 s each on 16 vCPUs (AMD EPYC).", "r²SCAN relaxation of the stack in the DFT code, 10 runs (366 atoms): 422 to 1,496 s each on 16 vCPUs (Intel Xeon)."]}